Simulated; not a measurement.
{"formula": "MoN", "space_group": "P6_3mc", "property": "the elastic constants, and the bulk, shear and Young's moduli", "method": {"name": "small strains, starting from the crystal as relaxed in RPBE", "program": "our DFT code", "run_in": "RPBE", "as_run": ["Our DFT code strained the relaxed crystal, in RPBE."], "in_general": "The cell is strained slightly along each independent direction, its atoms are relaxed, and the elastic constants are read from the stresses, in the ground state's own method and magnetic order. The moduli are Hill's means for a dense polycrystal at 0 K. They say how a perfect crystal gives at first, and nothing of when it yields or breaks. Our DFT code, VASP or ABINIT gives the forces and stresses, and our own scripts fit the constants to them. Outside our DFT code they also relax the atoms, and they correct VASP's stress for its cutoff."}, "notes": ["Our DFT code strained the relaxed crystal, in RPBE."], "caution": "Some of these results are doubtful; see the notes after them.", "values": {"bulk_modulus_in_GPa": 315, "shear_modulus_in_GPa": 200, "Young's_modulus_in_GPa": 496}, "structure": {"cell": {"a": 5.776, "c": 5.686}, "sites": [["Mo", "2a", 0, 0, 0], ["Mo", "6c", 0.4876, 0.5124, 0.0096], ["N", "2b", "1/3", "2/3", 0.7374], ["N", "6c", 0.1664, 0.8336, 0.2641]], "relaxed_in": "RPBE", "starting_structure": "a measured one from the Crystallography Open Database"}, "notes_on_the_results": {"notes": ["Elastic constants in GPa (atoms relaxed under strains of about 2%, x along a and y in the plane of a and b): C₁₁ = 509, C₁₂ = 173, C₁₃ = 204, C₃₃ = 693, C₄₄ = 235.", "A polycrystal, by Hill's mean: bulk modulus 315 GPa, shear modulus 200 GPa, Young's modulus 496 GPa, Poisson's ratio 0.24.", "A strain moves atoms by up to 0.08 Å, so a constant may depend on the strain's size."]}, "run_times": {"this_calculation": ["Our DFT code, RPBE relaxation in a fixed cell for the elastic constants, 5 runs (16 atoms, 12×12×12 k-mesh): from 19 s (3 steps) to 10 min (12 steps) on 16 vCPUs, summing to 21 min.", "Our DFT code, RPBE single point for the elastic constants (16 atoms, 12×12×12 k-mesh): 14 s on 16 vCPUs (Intel Xeon).", "Together these used 5.5 vCPU-hours."]}}